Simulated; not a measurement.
{"formula": "Y2PdGe3", "space_group": "Pmm2", "property": "optical response and colour of a metal", "method": {"name": "r²SCAN", "program": "dft", "known_error": "In our tests on 21 metals, its reflectance near 633 nm missed the measured one by 4 percentage points in the median, but by 19 to 28 in copper, TiN and AuAl₂, and in an earlier test by 38 in VN."}, "notes": ["The spectrum is that of independent particles, without local fields or spin–orbit coupling. The free electrons' damping isn't calculated, but taken as 0.1 eV. The transitions between bands are smeared by 0.1 eV, and their lifetimes, which would smooth peaks and dips, are left out.", "A reflectance is a flat surface's at normal incidence, and the colour is that of its mirror reflection in daylight. They and ε are means over polarisations. The film is free-standing and has that mean ε, and the sunlight is AM1.5G. The sphere is far smaller than the wavelength, and a value for a range is a mean over photon energy.", "The lowest plasmon is taken as the first energy at which ε₁ rises through zero with an ε₂ under 2, or under 5 if that zero is sharp. The strongest peak of energy loss can lie far higher. Over 8 eV ε₁ often grazes zero, so the plasmon can be many eV wide, and another zero could have counted. Its energy hasn't been tested against measurement."], "structure": {"cell": {"a": 4, "b": 4.371, "c": 7.119}, "sites": [["Y", "1a", 0, 0, 0], ["Y", "1b", 0, 0.5, 0.4967], ["Pd", "1c", 0.5, 0, 0.6723], ["Ge", "1c", 0.5, 0, 0.3337], ["Ge", "1d", 0.5, 0.5, 0.1669], ["Ge", "1d", 0.5, 0.5, 0.8236]], "relaxed_in": "r²SCAN", "starting_structure": "a guess, made by putting other elements into another crystal's structure, and relaxing or resizing it with learned potentials"}, "values": {"unscreened_plasma_energy_of_free_electrons_eV": 3.81, "least_unscreened_plasma_energy_over_polarisations_eV": 3.12, "polarisation_of_plasmon_and_onset": "along b", "lowest_plasmon_eV": 14.96, "interband_onset_eV": null, "reflectance_percent": {"450 nm": 49, "550 nm": 50, "633 nm": 53, "650 nm": 54}, "permittivity_at_633_nm": {"ε1": 1.3, "ε2": 20}, "interband_ε2": {"0.5 eV": 29, "0.75 eV": 39, "1 eV": 24, "1.25 eV": 22, "1.5 eV": 24, "2 eV": 19, "3 eV": 13, "5 eV": 8.5}, "colour_CIELAB": {"L*": 77, "a*": 0, "b*": 2, "C*": 2}, "sunlight_absorbed_by_an_opaque_piece_percent": 46, "daylight_through_a_10_nm_film_percent": 25, "width_of_hyperbolic_range_eV": 0.0, "absorption_of_a_small_sphere_in_water_um2_per_um3": {"400 to 700 nm": 15, "700 to 1350 nm": 5.3}, "mean_interband_ε2_from_800_to_2500_nm": 28}, "ground_state": {"method": "r²SCAN", "program": "dft", "energy_above_hull_meV_per_atom": 37, "magnetic_order": "none"}, "notes_on_the_results": {"notes": ["The free electrons' plasma energy is 3.81 eV (3.9 along a, 4.3 along b and 3.1 along c). The plasmon is given for light polarised along b, where the crystal conducts best. That polarisation's ε₁ first rises through zero at 0.57 eV, but with an ε₂ of 56 that is too damped to count as a plasmon. The lowest zero that is sharp, or has little loss, is the plasmon at 14.96 eV.", "Up to 8 eV, the mean ε₂ of the transitions between bands has a local peak of 40 at 0.7 eV. For light polarised along b, the ε₂ of the transitions between bands is already over 1 at 0.3 eV, the lowest energy that is looked at, so no onset is given. A clear window, in which it stays under 1 just above the plasmon, is looked for only where the plasmon lies under 5 eV.", "At 633 nm, by axis, ε is 7.0 + 17i along a, −4.0 + 17i along b and 0.93 + 25i along c. Depending on the polarisation, it reflects 46% along a, 56% along b and 56% along c, a contrast of 10 points.", "The absorption of a small sphere of it in water has no strong, clear peak between 0.5 and 5 eV, but rises to 58 μm² per μm³ by 5 eV. The sphere's plasmon needs ε₁ near −3.5 and a small ε₂.", "From 0.48 eV to 2.14 eV, ε₁ is negative for one polarisation and positive for another, and that is the widest of several such stretches. But to count as hyperbolic it has to be larger in size than ε₂ in both, and no such range is 0.05 eV wide. Within that stretch it comes nearest at 0.95 eV, where ε is −8.1 + 15i along a, −14 + 44i along b and 12 + 23i along c.", "The remaining notes are on the crystal's structure and ground state.", "Another structure of this formula, one built by analogy with a form of Y₂PdSi₃, in space group P6/mmm, lies 30 meV per atom below the crystal."]}, "run_times": {"this_property": ["r²SCAN single point with independent-particle optics (6 atoms, 480 k-points, 240-point k-mesh for the optics, 94 bands, k·p interpolation between the k-points): 91 s on 4 vCPUs (Intel Xeon)."]}}